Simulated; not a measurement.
{"reaction": "[Cr(H₂O)₆]³⁺ + C₃H₂O₄²⁻ ⇌ [Cr(C₃H₂O₄)(H₂O)₄]⁺ + 2 H₂O", "what": "Binding of C₃H₂O₄²⁻, to give Cr(III) with 1 × malonate, at a net charge of +1", "ligand": {"name": "malonate", "as_a_neutral_molecule": "C₃H₄O₄", "SMILES_without_its_movable_protons,_and_with_its_donors_numbered": "[O-:1]C(=[O:2])CC([O-:3])=[O:4]"}, "about": "An equilibrium in water at 25 °C and infinite dilution, of the sort that decides what wet etches, cleans and polishes dissolve and keep in solution. A complex here has one central atom, and is given in its lowest form found, with whatever number of bound waters that has. Ions and ligands are crossed to fill series, so many of these species would really precipitate, polymerise or react further, or form too slowly to be seen, and none of that is considered.", "series": ["Binding of C₃H₂O₄²⁻, to give M(III) with 1 × malonate, at a net charge of +1", "Binding of L, with a charge of −2, to give Cr(III) with 1 × L, at a net charge of +1", "Binding of C₃H₂O₄²⁻, to give Cr(III) with n × malonate, at a net charge of +3 − 2n"], "method": {"solvent": "There are two models of the water, both inside a continuum. The fuller one gives each solute 12 explicit outer waters, beyond any that are bound to its centre. The other has no outer waters. The continuum has no hydrogen bonds, and hydrates small or highly charged ions too weakly, so without outer waters a reaction that neutralises charge is often too favourable by many powers of ten.", "structures": "The learned potential OrbMol-v2, with a cheap continuum and corrections from DFT, searched the number of bound waters, the donors, the protons' places, the shape and the conformation. The lowest forms were then relaxed in B3LYP-D4 by PySCF, in C-PCM water with SMD's radii, with def2-SVP on H to F, def2-TZVP on heavier atoms (less the main groups' f functions), and diffuse functions on N, chalcogens and halogens. They were ranked by their free energy in ωB97M-V, the main method, less 8 kJ/mol for each bound water, which is our estimate of its gain from outer waters. The lowest was given outer waters, as were any close second and any likely form with one or two more bound waters, which may last only among outer ones. The lowest of those was then taken, by that method and the potential's vibrations, or by DFT's own where those were in doubt. It's used in every method. The model with no outer waters uses the form from which that cluster was begun, which needn't be its own lowest. Except under its clusters, a species is described below as it is with no outer waters.", "outer_waters": "The learned potential searched about 250 arrangements of the outer waters on that form, and B3LYP-D4 relaxed the whole of the likeliest cluster in which the solute keeps its protons and ligands. Its vibrations are from one-sided differences of DFT's forces, less the potential's estimate of their anharmonic error. A solute X has the chemical potential of X(H₂O)₁₂, less that of (H₂O)₁₂ at a twelfth of the liquid's concentration. One minimum so stands for the liquid's many arrangements. Bound waters may come off as it relaxes, which leaves more than 12 outer ones, and those further ones are subtracted at water's own chemical potential. The solute's conformation isn't searched again among the waters, so it may keep an inner hydrogen bond that they would really open. A free ligand, or an ion with only water's ligands, usually has the mean of two or three independent searches. Any CCSD(T) value with outer waters is ωB97M-V's, plus what CCSD(T) changes in the reaction without them, in which each proton is for this counted as H₃O⁺ less H₂O. There is none if a species has another form among the waters.", "free_energies": "All methods share the terms for nuclear motion: a rigid rotor with B3LYP-D4's unscaled harmonic vibrations, from differences of its forces, with Grimme's free-rotor entropy for modes under about 100 cm⁻¹. Small imaginary wavenumbers, which waters' nearly free turns often give, count as real. The terms include the spin's multiplicity and the symmetry number, which for a complex and its clusters is that of its donors on the nearest ideal polyhedron, halved if it's chiral and its ligand isn't. A linear complex has the whole molecule's, if that is larger. Other forms, conformers and orbital degeneracy aren't counted. Solutes are at 1 mol/L, and water is the pure liquid.", "energies": "Final energies are single points by PySCF, in the def2-TZVPD basis with density fitting, in SMD's continuum of water at 25 °C, with SMD18's radii for Br and I and at least 2 Å for each metal. Elements past Kr have def2's scalar-relativistic core potentials, and there is no other relativity, no spin–orbit coupling and no counterpoise correction. The second continuum is C-PCM, with 1.2 times the van der Waals radii (1.32 Å for H, and at least 2.4 Å for metals) and no surface tensions. The values in a vacuum are on the same structures. There most ions with two or more negative charges don't bind their last electrons, which only the basis holds in. Open shells are unrestricted. Several fillings of the centre's open shell were tried where its levels lie close.", "water": "With outer waters, a water molecule's chemical potential is the step from (H₂O)₁₂ to (H₂O)₁₃, by the means of about 16 searches of each. Without them, it's that of one molecule in the continuum, at 55.34 mol/L.", "properties": "Charges, spins and Wiberg's bond orders are of ωB97M-V's orbitals in SMD, in intrinsic atomic orbitals that are built on the free atoms' Hartree–Fock orbitals. The frontier levels are that calculation's too, where the lowest empty one is often a diffuse state, and the dipole is about the centre of mass.", "tests": "Of 464 species that were searched again with twice the starts, 13 came out over 14 kJ/mol lower with outer waters, which is 2.5 powers of ten in a constant, and 13 as much higher. The largest fall was 25 kJ/mol. Of 925 searches of outer waters on ions that had several, 1 ended over 25 kJ/mol above their middle one, or the lower of two. Such a stray is left out, but wouldn't be noticed in a complex with a ligand, which nearly always has only one. In 189 reactions with no outer waters, ωB97M-V/def2-QZVPPD was 2.9 kJ/mol from the main method on average (4.2% of their free energies' mean size). In 189 reactions with no outer waters, ωB97M-V by Psi4 was 0.9 kJ/mol from the main method on average (1.3% of their free energies' mean size).", "runs": "The runs below include those on rival forms, whose warnings needn't apply to the forms that are used."}, "results": [{"model": "with 12 outer waters", "equation": "[Cr(H₂O)₆]³⁺ + C₃H₂O₄²⁻ ⇌ [Cr(C₃H₂O₄)(H₂O)₄]⁺ + 2 H₂O", "known_error": "Against 553 binding constants that were measured, or follow from measured constants, ωB97M-V's values with 12 outer waters were 2.5 powers of ten off on average (50% of their mean size), with a mean error of +1.8. The other methods' average misses were: PBE0-D3(BJ) 3.3, r²SCAN-D4 2.9, CCSD(T) 2.5 (on 131). Between like-charged cases that differ only in the ion or the ligand, the 2741 changes were off by 67% of their measured mean size, and 92% of the 1754 of a power of ten or more had the right sign. Within one oxidation state, the 2708 changes were off by 67% of their measured mean size, and 92% of the 1736 of a power of ten or more had the right sign. The check of ωB97M-V, whose marks were 2 powers of ten, 50% and 85%, was missed. For the 172 with a ligand that we class, like this one, as binding by two donors, the mean error was +2.3, with a standard deviation of 1.8. For the 22 with this case's charges, the mean error was +1.6, with a standard deviation of 1.7. For the 16 with this ion, the mean error was +0.8, with a standard deviation of 3.0. For the 6 with this ligand, the mean error was +1.2, with a standard deviation of 2.1.", "scatter": "Independent searches of one solute's outer waters scatter by about 6 kJ/mol, which here is a standard deviation of about 1.3 in the value.", "log₁₀ K of binding": {"ωB97M-V": 13.6, "PBE0-D3(BJ)": 15.3, "r²SCAN-D4": 14.9}, "agreement": "The 3 methods agree in sign, and span 1.7, or 13% of ωB97M-V's value. They share the structures and the model of the water, whose errors aren't in that spread."}, {"model": "with no outer waters", "equation": "[Cr(H₂O)₆]³⁺ + C₃H₂O₄²⁻ ⇌ [Cr(C₃H₂O₄)(H₂O)₄]⁺ + 2 H₂O", "known_error": "Against 553 binding constants that were measured, or follow from measured constants, ωB97M-V's values with no outer waters were 9.3 powers of ten off on average (185% of their mean size), with a mean error of +9.3. The other methods' average misses were: PBE0-D3(BJ) 10.0, r²SCAN-D4 10.1, LC-ωPBE-D3(BJ) 10.4, CCSD(T) 9.1 (on 188). Between like-charged cases that differ only in the ion or the ligand, the 2741 changes were off by 121% of their measured mean size, and 93% of the 1754 of a power of ten or more had the right sign. Within one oxidation state, the 2708 changes were off by 120% of their measured mean size, and 93% of the 1736 of a power of ten or more had the right sign. The check of ωB97M-V, whose marks were 2 powers of ten, 50% and 85%, was missed. For the 172 with a ligand that we class, like this one, as binding by two donors, the mean error was +9.8, with a standard deviation of 4.6. For the 22 with this case's charges, the mean error was +14.4, with a standard deviation of 6.3. For the 16 with this ion, the mean error was +14.1, with a standard deviation of 9.2. For the 6 with this ligand, the mean error was +11.8, with a standard deviation of 3.9.", "log₁₀ K of binding": {"ωB97M-V": 27.4, "PBE0-D3(BJ)": 28.3, "r²SCAN-D4": 28.9, "LC-ωPBE-D3(BJ)": 28.0}, "agreement": "The 4 methods agree in sign, and span 1.5, or 5% of ωB97M-V's value. They share the structures and the model of the water, whose errors aren't in that spread.", "in_another_continuum": {"ωB97M-V in C-PCM": 41.5}}], "free_energy's_parts_kJ_per_mol": {"ωB97M-V energy in a vacuum": -2482.6, "ωB97M-V SMD solvation": 2339.4, "B3LYP-D4 nuclear motion, with spin and symmetry": -12.9, "total with no outer waters": -156.1, "ωB97M-V change to the model with outer waters": 78.5, "total with 12 outer waters": -77.6}, "species": [{"species": "[Cr(H₂O)₆]³⁺", "spin": "quartet", "spins_tried": ["quartet"], "ωB97M-V_⟨S²⟩": 3.763, "coordination_number": 6, "shape": "octahedral", "bonds_to_the_centre": [{"donor": "H₂O", "B3LYP-D4_lengths_Å": [1.988, 1.991, 1.991, 1.993, 1.995, 1.996], "ωB97M-V_bond_orders": [0.37, 0.37, 0.37, 0.37, 0.36, 0.36]}], "ωB97M-V_charges_e": {"Cr": 1.64, "H₂O, on average": 0.23}, "ωB97M-V_spin_on_the_centre": 2.94, "most_positive_proton": {"on": "O", "ωB97M-V_charge_e": 0.457, "B3LYP-D4_bond_length_Å": 0.974}, "ωB97M-V_levels_eV": {"highest filled": -12.449, "lowest empty": -0.584}, "ωB97M-V_dipole_D": 4.31, "ωB97M-V_SMD_solvation_energy_kJ_per_mol": -1988.0, "B3LYP-D4_zero_point_energy_kJ_per_mol": 400.4, "symmetry_number": 24, "searched": {"relaxations by the learned potential": 264, "constitutions ranked by DFT": 5, "forms that DFT began to relax": 3}, "its_clusters_with_outer_waters": [{"hydrogen_bonds_given_to_the_outer_waters": 12, "hydrogen_bonds_taken_from_them": 3, "ωB97M-V_charge_on_them_e": 1.01, "B3LYP-D4_bonds_to_the_centre_Å": {"H₂O": [1.98, 1.987, 1.99, 2.017, 2.017, 2.024]}, "ωB97M-V_chemical_potential_less_that_with_no_outer_waters_kJ_per_mol": -96.3}, {"hydrogen_bonds_given_to_the_outer_waters": 12, "hydrogen_bonds_taken_from_them": 2, "ωB97M-V_charge_on_them_e": 1.02, "B3LYP-D4_bonds_to_the_centre_Å": {"H₂O": [1.986, 1.995, 1.997, 2.0, 2.007, 2.009]}, "ωB97M-V_chemical_potential_less_that_with_no_outer_waters_kJ_per_mol": -104.4}, {"hydrogen_bonds_given_to_the_outer_waters": 12, "hydrogen_bonds_taken_from_them": 2, "ωB97M-V_charge_on_them_e": 1.03, "B3LYP-D4_bonds_to_the_centre_Å": {"H₂O": [1.986, 1.988, 1.999, 2.001, 2.006, 2.012]}, "ωB97M-V_chemical_potential_less_that_with_no_outer_waters_kJ_per_mol": -103.5}]}, {"species": "C₃H₂O₄²⁻", "spin": "singlet", "ωB97M-V_most_negative_donor's_charge_e": -0.79, "ωB97M-V_levels_eV": {"highest filled": -9.178, "lowest empty": 1.145}, "ωB97M-V_dipole_D": 4.65, "ωB97M-V_SMD_solvation_energy_kJ_per_mol": -908.0, "B3LYP-D4_zero_point_energy_kJ_per_mol": 134.9, "symmetry_number": 1, "searched": {"relaxations by the learned potential": 176, "constitutions ranked by DFT": 1, "forms that DFT began to relax": 2}, "its_clusters_with_outer_waters": [{"hydrogen_bonds_given_to_the_outer_waters": 0, "hydrogen_bonds_taken_from_them": 9, "ωB97M-V_charge_on_them_e": -0.65, "ωB97M-V_chemical_potential_less_that_with_no_outer_waters_kJ_per_mol": -29.5}, {"hydrogen_bonds_given_to_the_outer_waters": 0, "hydrogen_bonds_taken_from_them": 9, "ωB97M-V_charge_on_them_e": -0.65, "ωB97M-V_chemical_potential_less_that_with_no_outer_waters_kJ_per_mol": -34.2}, {"hydrogen_bonds_given_to_the_outer_waters": 0, "hydrogen_bonds_taken_from_them": 9, "ωB97M-V_charge_on_them_e": -0.63, "ωB97M-V_chemical_potential_less_that_with_no_outer_waters_kJ_per_mol": -34.3}]}, {"species": "[Cr(C₃H₂O₄)(H₂O)₄]⁺", "spin": "quartet", "spins_tried": ["quartet"], "ωB97M-V_⟨S²⟩": 3.766, "coordination_number": 6, "shape": "octahedral", "opposite_each_other": ["H₂O and H₂O", "H₂O and carboxyl O of C₃H₂O₄", "H₂O and carboxyl O of C₃H₂O₄"], "bonds_to_the_centre": [{"donor": "carboxyl O of C₃H₂O₄", "B3LYP-D4_lengths_Å": [1.906, 1.91], "ωB97M-V_bond_orders": [0.51, 0.51]}, {"donor": "H₂O", "B3LYP-D4_lengths_Å": [2.022, 2.028, 2.044, 2.054], "ωB97M-V_bond_orders": [0.33, 0.33, 0.29, 0.29]}], "ωB97M-V_charges_e": {"Cr": 1.56, "C₃H₂O₄": -1.32, "H₂O, on average": 0.19}, "ωB97M-V_spin_on_the_centre": 2.92, "most_positive_proton": {"on": "O", "ωB97M-V_charge_e": 0.449, "B3LYP-D4_bond_length_Å": 0.974}, "ωB97M-V_levels_eV": {"highest filled": -10.242, "lowest empty": 0.151}, "ωB97M-V_dipole_D": 21.82, "ωB97M-V_SMD_solvation_energy_kJ_per_mol": -495.0, "B3LYP-D4_zero_point_energy_kJ_per_mol": 410.3, "symmetry_number": 2, "searched": {"relaxations by the learned potential": 440, "constitutions ranked by DFT": 40, "forms that DFT began to relax": 6}, "other_forms": [{"form": "[Cr(C₃H₃O₄)(OH)(H₂O)₄]⁺", "spin": "quartet", "shape": "octahedral", "donors": {"carboxyl O of C₃H₃O₄": 1, "H₂O": 4, "OH": 1}, "the_ligands'_movable_protons_are_on": {"carboxyl O": 1}, "free_energy_above_it_with_no_outer_waters_kJ_per_mol": {"ωB97M-V": 32.6, "PBE0-D3(BJ)": 34.3, "r²SCAN-D4": 31.2, "LC-ωPBE-D3(BJ)": 38.3}}], "B3LYP-D4_harmonic_wavenumbers_cm⁻¹": "52 70 92 98 110 120 136 157 165 168 177 182 191 205 239 279 330 352 391 396 409 426 438 452 466 486 503 528 559 643 688 705 709 730 748 812 958 966 985 1171 1297 1308 1378 1388 1580 1583 1586 1591 1649 1678 3047 3164 3715 3718 3723 3726 3786 3793 3797 3799", "B3LYP-D4_atoms_Å": "Cr 0.000 0.000 0.000; O 0.263 -0.364 -1.852; C -0.519 -0.089 -2.859; O -0.265 -0.487 -3.996; C -1.735 0.787 -2.601; C -2.534 0.507 -1.337; O -1.879 0.244 -0.244; O -3.764 0.567 -1.354; H -1.355 1.820 -2.501; H -2.399 0.760 -3.471; O -0.245 -1.980 0.360; O 1.990 -0.284 0.423; O 0.377 1.966 -0.282; O -0.252 0.390 1.991; H -0.435 -2.522 -0.426; H -0.923 -2.211 1.020; H 2.617 0.318 -0.013; H 2.335 -1.183 0.286; H 0.887 2.203 -1.076; H 0.776 2.447 0.464; H -1.152 0.299 2.350; H 0.347 -0.048 2.620", "its_clusters_with_outer_waters": [{"hydrogen_bonds_given_to_the_outer_waters": 8, "hydrogen_bonds_taken_from_them": 4, "ωB97M-V_charge_on_them_e": 0.49, "B3LYP-D4_bonds_to_the_centre_Å": {"carboxyl O of C₃H₂O₄": [1.943, 1.953], "H₂O": [2.002, 2.005, 2.012, 2.025]}, "ωB97M-V_chemical_potential_less_that_with_no_outer_waters_kJ_per_mol": -73.7}], "the_first_cluster's_B3LYP-D4_atoms_Å": "Cr 0.000 0.000 0.000; O -0.282 -0.311 -1.907; C -1.390 -0.282 -2.575; O -1.462 -0.718 -3.733; C -2.609 0.354 -1.933; C -2.894 -0.021 -0.488; O -1.906 -0.211 0.312; O -4.072 -0.102 -0.104; H -2.427 1.445 -1.935; H -3.495 0.164 -2.547; O 0.291 -1.987 0.261; O 1.965 0.225 -0.334; O -0.220 1.974 -0.252; O 0.174 0.286 1.984; H 0.512 -2.491 -0.572; H -0.450 -2.472 0.743; H 2.491 0.780 0.301; H 2.512 -0.588 -0.552; H 0.042 2.301 -1.163; H 0.283 2.541 0.405; H -0.547 -0.149 2.521; H 1.034 0.082 2.441; O 2.593 -2.594 1.749; H 2.544 -3.473 2.156; H 1.724 -2.452 1.307; O 1.833 0.524 -3.519; H 1.190 0.069 -2.932; H 2.682 0.439 -3.061; O 1.207 3.469 1.407; H 2.003 2.900 1.535; H 0.807 3.550 2.286; O 0.476 2.802 -2.683; H 1.023 3.602 -2.668; H 1.056 2.093 -3.049; O -4.207 -0.057 2.640; H -4.199 -0.115 1.650; H -4.928 -0.638 2.924; O -1.593 -3.131 1.674; H -1.682 -2.441 2.377; H -1.286 -3.929 2.130; O -1.769 -0.963 3.339; H -2.683 -0.614 3.145; H -1.699 -1.025 4.304; O 3.393 -1.941 -0.882; H 2.703 -2.479 -1.335; H 3.398 -2.299 0.029; O 2.519 -0.306 3.164; H 2.648 -1.213 2.784; H 2.551 -0.396 4.128; O 3.275 1.671 1.502; H 3.188 1.007 2.229; H 4.218 1.872 1.414; O 1.177 -3.261 -1.910; H 0.981 -2.938 -2.832; H 1.159 -4.229 -1.949; O 0.709 -2.264 -4.376; H 1.428 -1.619 -4.482; H -0.083 -1.696 -4.199"}], "run_times": ["a search by a learned potential (OrbMol-v2, with a cheap continuum), with single points by B3LYP-D4 in C-PCM water in PySCF, 3 runs (3 to 19 atoms): 18 to 192 s each on 8 vCPUs (AMD EPYC).", "relaxation of the likeliest forms by B3LYP-D4 in C-PCM water, in PySCF (19 atoms): 407 s on 8 vCPUs (AMD EPYC).", "a search by a learned potential (OrbMol-v2, with a cheap continuum), with single points and forces by B3LYP-D4 in C-PCM water in PySCF (19 atoms): 285 s on 8 vCPUs (AMD EPYC).", "relaxation of the likeliest forms by B3LYP-D4 in C-PCM water, in PySCF, 2 runs (3 to 9 atoms): 17 to 71 s each on 4 vCPUs (AMD EPYC).", "vibrations by B3LYP-D4 in C-PCM water, in PySCF, 2 runs (3 to 9 atoms): 5 to 139 s each on 4 vCPUs (AMD EPYC).", "def2-TZVPD single points in PySCF, in four functionals in SMD water, and in ωB97M-V also in C-PCM and a vacuum, 9 runs (3 to 22 atoms): 11 to 1,653 s each on 4 vCPUs (AMD EPYC, Intel Xeon).", "vibrations by B3LYP-D4 in C-PCM water, in PySCF, 3 runs (19 to 25 atoms): 349 to 1,322 s each on 16 vCPUs (AMD EPYC, Intel Xeon).", "a search of outer waters by a learned potential (OrbMol-v2, with a cheap continuum), 7 runs (45 to 58 atoms): 605 to 1,324 s each on 32 vCPUs (AMD EPYC, Intel Xeon).", "relaxation with outer waters by B3LYP-D4 in C-PCM water, in PySCF, 6 runs (45 to 55 atoms): 764 to 1,339 s each on 16 vCPUs (AMD EPYC, Intel Xeon).", "vibrations with outer waters by B3LYP-D4 in C-PCM water, in PySCF, 16 runs (45 to 58 atoms): 1,426 to 2,544 s each on 32 vCPUs (AMD EPYC, Intel Xeon).", "def2-TZVPD single points in PySCF, in three functionals in SMD water, 6 runs (45 to 55 atoms): 601 to 2,023 s each on 16 vCPUs (AMD EPYC, Intel Xeon).", "a search by a learned potential (OrbMol-v2, with a cheap continuum), with single points and forces by B3LYP-D4 in C-PCM water in PySCF, 2 runs (25 atoms): 748 to 853 s each on 16 vCPUs (AMD EPYC).", "relaxation of the likeliest forms by B3LYP-D4 in C-PCM water, in PySCF (25 atoms): 1,427 s on 16 vCPUs (AMD EPYC).", "def2-TZVPD single points in PySCF, in four functionals in SMD water, and in ωB97M-V also in C-PCM and a vacuum (25 atoms): 1,091 s on 8 vCPUs (AMD EPYC).", "relaxation with outer waters by B3LYP-D4 in C-PCM water, in PySCF (58 atoms): 1,090 s on 32 vCPUs (AMD EPYC).", "def2-TZVPD single points in PySCF, in three functionals in SMD water (58 atoms): 1,312 s on 32 vCPUs (AMD EPYC)."]}